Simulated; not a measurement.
{"formula": "Na3Tl2InI6", "space_group": "C2/m", "property": "orbital make-up of the electronic states", "method": {"name": "r²SCAN+rVV10, with Löwdin's projections of the states", "program": "our DFT code", "known_error": "In our tests on 61 crystals, our DFT code and VASP agreed within 0.05 eV on a centre and 1 point on a share nine times in ten, but another choice of orbitals often changes a share by 10 to 60% of itself, and typically moves a centre by 0.1 eV, or by 0.3 for an early metal's d and 0.7 for a metal's p."}, "notes": ["Our DFT code projects the states on free atoms' orbitals, made orthogonal by Löwdin's method, and our own script averages over energy, so counts and shares are approximate.", "A shell's centre is the mean energy of the middle 80% of its filled states, over all its element's atoms, and its marks are the means around their 10% and 90% points. Its count includes its share of the bonds, so a formally empty shell has one too.", "Energies are from the valence-band top, and states are counted down to −17 eV. A shell may have gaps between its marks, so its centre is a mean and needn't be a level. Weight in a distant band can pull a mark far out, and the centre too.", "The shares of the highest filled and the lowest empty state are means over any states that are degenerate with them. Those within 0.3 eV can differ, since a flatter band nearby can outweigh that state.", "The rest of the states lies in shells that aren't named, such as most elements' outer s, or in no orbital, as between the atoms. Most metals' empty p shells aren't projected on, so their neighbours' counts and shares take in part of that weight.", "These states are calculated without spin–orbit coupling, which would split I 5p, In 5p and Tl 6p.", "The remaining notes are on the crystal's structure and ground state.", "Without spin–orbit coupling, the gap in r²SCAN+rVV10 of a halide of Tl or Pb is typically about 10% too narrow.", "With spin–orbit coupling a gap in r²SCAN+rVV10 is usually too narrow, so it needn't be nearer the real one than the gap without."], "values": {"filled_shells": {"Tl 6s": {"electrons_per_atom": 2.0, "centre_eV": -4.52, "lower_mark_eV": -5.4, "upper_mark_eV": -1.0}, "Tl 6p": {"electrons_per_atom": 0.9, "centre_eV": null, "lower_mark_eV": null, "upper_mark_eV": -1.8}, "In 5s": {"electrons_per_atom": 2.0, "centre_eV": -2.82, "lower_mark_eV": -4.4, "upper_mark_eV": -0.3}, "In 5p": {"electrons_per_atom": 1.0, "centre_eV": null, "lower_mark_eV": null, "upper_mark_eV": -1.8}, "I 5p": {"electrons_per_atom": 5.5, "centre_eV": -2.07, "lower_mark_eV": -3.4, "upper_mark_eV": -1.1}}, "shares_within_0.3_eV_of_the_valence_band_top_percent": {"I 5p": 62, "In 5s": 33, "Tl 6s": 2, "the rest": 3}, "shares_within_0.3_eV_of_the_conduction_band_bottom_percent": {"Tl 6p": 42, "In 5p": 27, "I 5p": 13, "the rest": 18}, "shares_of_the_highest_filled_state_percent": {"I 5p": 65, "In 5s": 28, "Tl 6s": 5, "the rest": 1}, "shares_of_the_lowest_empty_state_percent": {"Tl 6p": 45, "In 5p": 26, "I 5p": 13, "the rest": 16}}, "structure": {"cell": {"a": 20.812, "b": 4.647, "c": 9.597, "beta": 105.89}, "sites": [["Na", "2a", 0, 0, 0], ["Na", "4i", 0.3332, 0, 0.6667], ["Tl", "4i", 0.3336, 0, 0.1671], ["In", "2c", 0, 0, 0.5], ["I", "4i", 0.1606, 0, 0.0983], ["I", "4i", 0.1722, 0, 0.5678], ["I", "4i", 0.4939, 0, 0.7636]], "relaxed_in": "r²SCAN+rVV10", "starting_structure": "a calculated one from the Alexandria database"}, "ground_state": {"method": "r²SCAN+rVV10", "program": "our DFT code", "energy_above_hull_meV_per_atom": 27, "magnetic_order": "none"}, "notes_on_the_results": {"notes": ["Part of Tl 6p lies far down, among the s bands, which pull its lower mark down to −12.3 eV, and can pull its centre too, which comes out at −3.96 eV, so neither is given as a value.", "Part of In 5p lies far down, among the s bands, which pull its lower mark down to −12.3 eV, and can pull its centre too, which comes out at −3.81 eV, so neither is given as a value."]}, "run_times": {"this_property": ["Our DFT code, r²SCAN+rVV10 single point with density of states (12 atoms, 108 k-points, 864-point k-mesh for the density of states): 46 s on 16 vCPUs (AMD EPYC)."]}}